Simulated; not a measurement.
{"fragment": "CO", "formula": "CO", "covered_by": "O*, 6 in the cell, or 6.6 a nm²", "face": "CoAl(110)", "about": "Part of a network of reactions for the thermal atomic layer deposition of CoAl on itself. The slab was cut from the crystal at rev-vdW-DF2's lattice (a = 2.839 Å), and is 6.2 Å thick, with its lowest 50% of atoms held and Al and Co outermost. It's the face that NiAl and RhAl have lowest in rev-vdW-DF2, and its surface energy is 5% above that of CoAl's own lowest, (210), at the middle of the film's range of chemical potentials. In rev-vdW-DF2's tests of this slab with Cl, CO and an adatom, a finer k-mesh than the energies' moved an energy of adsorption by up to 0.02 eV (0.8%), a wider cell (where the site was the same) by 0.006 eV (0.3%), and more held layers by 0.04 eV (1.9%), where the percentages are of those energies' mean size. The clean slab has no moment in rev-vdW-DF2, but r²SCAN+rVV10 has a magnetic state that is 41 meV an atom lower, which isn't used.", "method": "Plane-wave PAW DFT in our DFT code. rev-vdW-DF2 made the structures and vibrations, from starts that learned potentials proposed, and r²SCAN+rVV10, optB88-vdW and RPBE are single points on those structures. optB88-vdW is close kin to rev-vdW-DF2, so their agreement shows little. RPBE has no dispersion, so it binds large fragments too weakly, to the slab and to each other. A star marks what is adsorbed. Energies are electronic, with no zero-point energy unless they say so. PET-MAD ran with D3 dispersion. The slab is Al32Co32, with its lowest 32 atoms held, in a cell of 0.91 nm² by 22.5 Å, with a dipole correction. Its k-mesh is 2×2 shifted for structures and 3×3 shifted for energies, which are extrapolated from a Gaussian smearing of 0.2 eV. Each energy had a search for lower electronic states. rev-vdW-DF2's also tested for a magnet, and the other methods have spin only where it found one. In a bond or a structure the slab's atoms are marked (s) and the layer's (l), and z is from the slab's highest atom under the layer alone. Atoms count as bonded within 1.22 times the sum of their covalent radii plus 0.1 Å, and hollows of different stacking aren't told apart. Wavenumbers are with the slab held still, so by the reduced mass the stretch of a bond to one of its atoms is too low, by up to about half where that atom is much the lighter. The layer is held still too, so the stretch of a heavy atom's bond to one of its light atoms can be several times too low. The layer's copies are spectators, and whatever the equation names is added to them. Every structure has that same count, which stay whole on the slab but are arranged anew, and its energy is taken against the layer alone, as its own search arranged it, which needn't be the lowest way. What is added can squeeze the spectators into the rest of a small cell, which can cost more than on a wide face at this coverage. Only a metal atom that is added, bare or in a complex, may bond to spectators, and not if one of its ligands is their like. Any other bond to one counts as another species, and so as another step. Whether such a layer would form, or last at a process's temperature, isn't tested here.", "the_layer_alone_in_rev-vdW-DF2": {"copies_by_their_bonds": {"O to 2 Al and 1 Co": 6}}, "known_errors": ["Against 9 binding energies of H, O and small molecules on Ru, Rh and Ir, derived from measurements, the mean absolute error was 0.33 eV (29% of the mean size) in rev-vdW-DF2, 0.49 (43%) in r²SCAN+rVV10, 0.33 (29%) in optB88-vdW and 0.29 (25%) in RPBE. In rev-vdW-DF2, all of them were too strong. RPBE's error is mostly that of NH₃ and two alkanes, which it binds too weakly or not at all. In rev-vdW-DF2, 7 differences between them of over 0.2 eV (0.61 on average) were 25% off, and 100% had the right sign. So rev-vdW-DF2 missed our pass mark (0.2 eV and 25%, with differences under 50% off and 85% right in sign). Trends between faces are barely tested. No measured case had a halogen, a precursor or a large ligand, or was on Mo or a compound.", "That check is of clean faces. Among spectators only two values were checked, water's binding among O on Ru and CO's barrier to burning among O on Rh (with 0.44 of a layer, against the measured 0.5), and the mean absolute error was 0.18 eV (20% of the mean size) in rev-vdW-DF2, 0.33 (37%) in r²SCAN+rVV10, 0.18 (21%) in optB88-vdW and 0.27 (30%) in RPBE. These are too few for a pass.", "A lower arrangement may exist. A fragment that is no step's reactant has seldom had such a start.", "Of 161 random states and tops on covered faces, a search twice as long from another seed found one lower by over 0.1 eV for 29 (18%), by 1.12 eV at most, and only a higher one for 25. It found one for 1 of the 2 that had none.", "In 14 random cases with no spin in the narrower cells, VASP's r²SCAN+rVV10 gave the saddles' heights over their two ends within 0.008 eV of this program's on average (1.0% of their mean size), and 0.04 eV at worst."], "search": "The learned potential PET-MAD relaxed 64 starts, and then 32 changes to the lowest. Another learned potential relaxed the lowest again. DFT relaxed 4 of the proposed structures.", "reaction": "CO(g) → CO*", "its_energy_eV": {"covered": {"rev-vdW-DF2": -2.32, "r²SCAN+rVV10": -2.61, "optB88-vdW": -2.24, "RPBE": -1.86, "range": "0.75 eV, 33% of their mean size (0.37 eV without RPBE)", "signs": "agree"}, "clean": {"rev-vdW-DF2": -2.3, "r²SCAN+rVV10": -2.53, "optB88-vdW": -2.23, "RPBE": -1.9}}, "rise_from_the_clean_face_eV": {"rev-vdW-DF2": -0.02, "r²SCAN+rVV10": -0.08, "optB88-vdW": -0.01, "RPBE": 0.04, "range": "0.12 eV, of values near zero (0.07 eV without RPBE)", "signs": "differ, but only by RPBE's"}, "in_rev-vdW-DF2": {"bonded": "C to 1 Co", "bonded_on_the_clean_face": "C to 1 Co", "bonds_to_the_slab_Å": {"C1–Co(s)": [1.74]}, "own_bonds_Å": {"C1–O2": 1.16}, "bader_charge_e": -0.32, "bader_charges_e": {"C1": 0.76, "O2": -1.08}, "work_function_eV": {"the_layer_alone": 5.72, "with_it": 5.92}, "moment_of_the_cell_μB": {"the_layer_alone": 0.0, "with_it": 0.77}, "wavenumbers_cm-1": "72 92 439 450 455 1967", "sum_of_the_atoms_moments_without_their_signs_μB": {"about": "Some moments are opposed, so a change in the cell's moment may be one of their order.", "the_layer_alone": 4.4, "with_it": 3.6}, "to_the_nearest_spectators_Å": ["C1–O(l) 2.96", "C1–O(l) 3.21", "C1–O(l) 3.21"], "structure_Å": "C1 0.00 0.00 1.27; O2 -0.03 0.02 2.43; Co(s) 0.05 -0.03 -0.47; O(l) 2.38 -1.68 0.71; O(l) 0.50 3.12 0.67; O(l) -2.77 -1.51 0.67"}, "doubts": ["Some of these results are doubtful; see the notes after them."], "notes_on_the_results": {"doubts": ["CO* has a moment, but r²SCAN+rVV10 would make the whole slab a magnet. So that method ran without spin, and its energy includes rev-vdW-DF2's change with spin, of -0.03 eV.", "CO* had the program's warning on its electronic state: unconfirmed state.", "The layer alone has a moment, but r²SCAN+rVV10 would make the whole slab a magnet. So that method ran without spin, and its energy includes rev-vdW-DF2's change with spin, of -0.03 eV."]}, "run_times": ["a search for a fragment's layers with the learned potential PET-MAD (80 atoms): 2,320 s on 16 vCPUs (AMD EPYC).", "anneals by molecular dynamics, and relaxations with a learned potential, and not DFT (70 atoms): 84 s on one shared H100.", "relaxations with a learned potential, and not DFT, 2 runs (70 to 72 atoms): 1 s each on one shared H100.", "rev-vdW-DF2 relaxation of a slab in our DFT code, 9 runs (70 to 72 atoms): 30 to 180 s each on 16 vCPUs (AMD EPYC, Intel Xeon).", "rev-vdW-DF2 single point on a slab in our DFT code, with a search for lower electronic states, 5 runs (70 to 72 atoms): 15 to 1,256 s each on 16 vCPUs (AMD EPYC, Intel Xeon).", "a search for a fragment's poses with the learned potential PET-MAD (66 atoms): 121 s on 16 vCPUs (AMD EPYC).", "a search for a fragment's poses among spectators with the learned potential PET-MAD (72 atoms): 179 s on 16 vCPUs (Intel Xeon).", "r²SCAN+rVV10 single point on a slab in our DFT code, with a search for lower electronic states, 2 runs (70 to 72 atoms): 98 to 135 s each on 16 vCPUs (AMD EPYC).", "optB88-vdW single point on a slab in our DFT code, with a search for lower electronic states, 2 runs (70 to 72 atoms): 260 to 1,330 s each on 16 vCPUs (AMD EPYC, Intel Xeon).", "RPBE single point on a slab in our DFT code, with a search for lower electronic states, 2 runs (70 to 72 atoms): 266 to 489 s each on 16 vCPUs (AMD EPYC, Intel Xeon).", "rev-vdW-DF2 force constants of an adsorbate by finite differences in our DFT code (72 atoms): 171 s on 16 vCPUs (Intel Xeon)."]}